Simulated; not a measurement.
{"series": "A molecule breaks one of a surface atom's bonds (the etchant: HF; the proton's relay: none; the surface: amorphous SiO₂ with 4.1 OH per nm²; the site: 3; the bond: to *O (a back bond); the atom's bonds to the solid: 3)", "what_changes": "the atom's end groups", "about": "These values are gathered from the members' own records, and the series may have further members that aren't given here. A pair of members is compared in the methods that have both. The methods disagree on it if two put it in opposite orders, each by more than any stated margin, and it's otherwise too close to tell if one is within that margin. Signs are counted likewise. A percentage is null where the mean size is within the margin. Agreement between methods doesn't show that they're right.", "quantities": [{"quantity": "the barrier from the lowest earlier minimum on the surface to the saddle, in eV", "methods_and_checks": ["Plane-wave PAW DFT on slabs in the DFT code, with no zero-point terms. A learned potential proposed the structures, r²SCAN+rVV10 converged them, and any other method is a single point on those. Where 17 saddles from the same search were set against experiments, mostly for small molecules on silicon and metals, r²SCAN+rVV10's energy from the gas was off by 0.38 eV on average (70% of their mean size), and too low in 16. Against seven measured activation energies of eliminations from silanes, halodisilanes and germanes in the gas, r²SCAN+rVV10 with zero-point terms was off by 0.18 eV on average (8%), and missed our mark on the changes between like reactions (0.28 eV off, or about 100% of their mean size). On those molecules ωB97M-V (7%) and CCSD(T) (5%) met our marks. The highest step of one atom's removal didn't predict the measured activation energies of eight whole etches of Si and SiO₂, and missed our mark. Three of those, all by halogens or their atoms, had a stage for which no path to a stable product was found, and the other five were off by 0.8 eV on average (about 80%). RPBE has no dispersion term, so can put a state that dispersion binds, as it does a large adsorbed molecule, far too high. The methods' agreement is therefore also counted without it. A value “on a cluster” is a hybrid's on the slab, corrected to the named method on a cluster that is cut from it, and so isn't independent of that hybrid's."], "members": [{"member": "(OH)", "note": "Its own record lists a doubt.", "r²SCAN+rVV10": 1.41, "CCSD(T) on a cluster": 1.58, "HSE06-D3(BJ)": 1.55, "rev-vdW-DF2": 1.41, "RPBE": 1.57, "ωB97M-V": 1.46}, {"member": "F", "note": "Its own record lists a doubt.", "r²SCAN+rVV10": 1.29, "CCSD(T) on a cluster": 1.44, "HSE06-D3(BJ)": 1.31, "rev-vdW-DF2": 1.19, "RPBE": 1.16, "ωB97M-V": 1.34}], "agreement": {"margin": 0.03, "all methods but CCSD(T) on a cluster and RPBE": {"on_each_member's_sign": {"agree": 2, "disagree": 0}, "on_each_pair's_order": {"agree": 1, "disagree": 0}}, "all methods": {"on_each_member's_sign": {"agree": 2, "disagree": 0}, "on_each_pair's_order": {"agree": 1, "disagree": 0}}, "HSE06-D3(BJ) against r²SCAN+rVV10": {"on_each_member's_sign": {"agree": 2, "disagree": 0}, "on_each_pair's_order": {"agree": 1, "disagree": 0}, "mean_difference": 0.08, "mean_absolute_difference_as_percent_of_the_mean_size": 5.9, "mean_absolute_difference_in_changes_between_members_as_percent_of_their_mean_size": 100.0}, "rev-vdW-DF2 against r²SCAN+rVV10": {"on_each_member's_sign": {"agree": 2, "disagree": 0}, "on_each_pair's_order": {"agree": 1, "disagree": 0}, "mean_difference": -0.05, "mean_absolute_difference_as_percent_of_the_mean_size": 3.7, "mean_absolute_difference_in_changes_between_members_as_percent_of_their_mean_size": 83.3}, "ωB97M-V against r²SCAN+rVV10": {"on_each_member's_sign": {"agree": 2, "disagree": 0}, "on_each_pair's_order": {"agree": 1, "disagree": 0}, "mean_difference": 0.05, "mean_absolute_difference_as_percent_of_the_mean_size": 3.7, "mean_absolute_difference_in_changes_between_members_as_percent_of_their_mean_size": 0.0}, "CCSD(T) on a cluster against r²SCAN+rVV10": {"on_each_member's_sign": {"agree": 2, "disagree": 0}, "on_each_pair's_order": {"agree": 1, "disagree": 0}, "mean_difference": 0.16, "mean_absolute_difference_as_percent_of_the_mean_size": 11.9, "mean_absolute_difference_in_changes_between_members_as_percent_of_their_mean_size": 16.7}, "RPBE against r²SCAN+rVV10": {"on_each_member's_sign": {"agree": 2, "disagree": 0}, "on_each_pair's_order": {"agree": 1, "disagree": 0}, "mean_difference": 0.015, "mean_absolute_difference_as_percent_of_the_mean_size": 10.7, "mean_absolute_difference_in_changes_between_members_as_percent_of_their_mean_size": 241.7}}}, {"quantity": "the largest rise on the whole way from the reactants to the products, any desorption included, in eV", "methods_and_checks": ["Plane-wave PAW DFT on slabs in the DFT code, with no zero-point terms. A learned potential proposed the structures, r²SCAN+rVV10 converged them, and any other method is a single point on those. Where 17 saddles from the same search were set against experiments, mostly for small molecules on silicon and metals, r²SCAN+rVV10's energy from the gas was off by 0.38 eV on average (70% of their mean size), and too low in 16. Against seven measured activation energies of eliminations from silanes, halodisilanes and germanes in the gas, r²SCAN+rVV10 with zero-point terms was off by 0.18 eV on average (8%), and missed our mark on the changes between like reactions (0.28 eV off, or about 100% of their mean size). On those molecules ωB97M-V (7%) and CCSD(T) (5%) met our marks. The highest step of one atom's removal didn't predict the measured activation energies of eight whole etches of Si and SiO₂, and missed our mark. Three of those, all by halogens or their atoms, had a stage for which no path to a stable product was found, and the other five were off by 0.8 eV on average (about 80%). RPBE has no dispersion term, so can put a state that dispersion binds, as it does a large adsorbed molecule, far too high. The methods' agreement is therefore also counted without it. A value “on a cluster” is a hybrid's on the slab, corrected to the named method on a cluster that is cut from it, and so isn't independent of that hybrid's."], "members": [{"member": "(OH)", "note": "Its own record lists a doubt.", "r²SCAN+rVV10": 1.41, "CCSD(T) on a cluster": 1.58, "HSE06-D3(BJ)": 1.55, "rev-vdW-DF2": 1.41, "RPBE": 1.57, "ωB97M-V": 1.46}, {"member": "F", "note": "Its own record lists a doubt.", "r²SCAN+rVV10": 1.29, "CCSD(T) on a cluster": 1.44, "HSE06-D3(BJ)": 1.31, "rev-vdW-DF2": 1.19, "RPBE": 1.16, "ωB97M-V": 1.34}], "agreement": {"margin": 0.03, "all methods but CCSD(T) on a cluster and RPBE": {"on_each_member's_sign": {"agree": 2, "disagree": 0}, "on_each_pair's_order": {"agree": 1, "disagree": 0}}, "all methods": {"on_each_member's_sign": {"agree": 2, "disagree": 0}, "on_each_pair's_order": {"agree": 1, "disagree": 0}}, "HSE06-D3(BJ) against r²SCAN+rVV10": {"on_each_member's_sign": {"agree": 2, "disagree": 0}, "on_each_pair's_order": {"agree": 1, "disagree": 0}, "mean_difference": 0.08, "mean_absolute_difference_as_percent_of_the_mean_size": 5.9, "mean_absolute_difference_in_changes_between_members_as_percent_of_their_mean_size": 100.0}, "rev-vdW-DF2 against r²SCAN+rVV10": {"on_each_member's_sign": {"agree": 2, "disagree": 0}, "on_each_pair's_order": {"agree": 1, "disagree": 0}, "mean_difference": -0.05, "mean_absolute_difference_as_percent_of_the_mean_size": 3.7, "mean_absolute_difference_in_changes_between_members_as_percent_of_their_mean_size": 83.3}, "ωB97M-V against r²SCAN+rVV10": {"on_each_member's_sign": {"agree": 2, "disagree": 0}, "on_each_pair's_order": {"agree": 1, "disagree": 0}, "mean_difference": 0.05, "mean_absolute_difference_as_percent_of_the_mean_size": 3.7, "mean_absolute_difference_in_changes_between_members_as_percent_of_their_mean_size": 0.0}, "CCSD(T) on a cluster against r²SCAN+rVV10": {"on_each_member's_sign": {"agree": 2, "disagree": 0}, "on_each_pair's_order": {"agree": 1, "disagree": 0}, "mean_difference": 0.16, "mean_absolute_difference_as_percent_of_the_mean_size": 11.9, "mean_absolute_difference_in_changes_between_members_as_percent_of_their_mean_size": 16.7}, "RPBE against r²SCAN+rVV10": {"on_each_member's_sign": {"agree": 2, "disagree": 0}, "on_each_pair's_order": {"agree": 1, "disagree": 0}, "mean_difference": 0.015, "mean_absolute_difference_as_percent_of_the_mean_size": 10.7, "mean_absolute_difference_in_changes_between_members_as_percent_of_their_mean_size": 241.7}}}, {"quantity": "the saddle's energy from the gas, in eV", "methods_and_checks": ["Plane-wave PAW DFT on slabs in the DFT code, with no zero-point terms. A learned potential proposed the structures, r²SCAN+rVV10 converged them, and any other method is a single point on those. Where 17 saddles from the same search were set against experiments, mostly for small molecules on silicon and metals, r²SCAN+rVV10's energy from the gas was off by 0.38 eV on average (70% of their mean size), and too low in 16. Against seven measured activation energies of eliminations from silanes, halodisilanes and germanes in the gas, r²SCAN+rVV10 with zero-point terms was off by 0.18 eV on average (8%), and missed our mark on the changes between like reactions (0.28 eV off, or about 100% of their mean size). On those molecules ωB97M-V (7%) and CCSD(T) (5%) met our marks. The highest step of one atom's removal didn't predict the measured activation energies of eight whole etches of Si and SiO₂, and missed our mark. Three of those, all by halogens or their atoms, had a stage for which no path to a stable product was found, and the other five were off by 0.8 eV on average (about 80%). RPBE has no dispersion term, so can put a state that dispersion binds, as it does a large adsorbed molecule, far too high. The methods' agreement is therefore also counted without it. A value “on a cluster” is a hybrid's on the slab, corrected to the named method on a cluster that is cut from it, and so isn't independent of that hybrid's."], "members": [{"member": "(OH)", "note": "Its own record lists a doubt.", "r²SCAN+rVV10": 0.65, "CCSD(T) on a cluster": 0.93, "HSE06-D3(BJ)": 0.83, "rev-vdW-DF2": 0.7, "RPBE": 1.13, "ωB97M-V": 0.8}, {"member": "F", "note": "Its own record lists a doubt.", "r²SCAN+rVV10": 0.59, "CCSD(T) on a cluster": 0.84, "HSE06-D3(BJ)": 0.73, "rev-vdW-DF2": 0.6, "RPBE": 0.87, "ωB97M-V": 0.72}], "agreement": {"margin": 0.03, "all methods but CCSD(T) on a cluster and RPBE": {"on_each_member's_sign": {"agree": 2, "disagree": 0}, "on_each_pair's_order": {"agree": 1, "disagree": 0}}, "all methods": {"on_each_member's_sign": {"agree": 2, "disagree": 0}, "on_each_pair's_order": {"agree": 1, "disagree": 0}}, "HSE06-D3(BJ) against r²SCAN+rVV10": {"on_each_member's_sign": {"agree": 2, "disagree": 0}, "on_each_pair's_order": {"agree": 1, "disagree": 0}, "mean_difference": 0.16, "mean_absolute_difference_as_percent_of_the_mean_size": 25.8, "mean_absolute_difference_in_changes_between_members_as_percent_of_their_mean_size": 66.7}, "rev-vdW-DF2 against r²SCAN+rVV10": {"on_each_member's_sign": {"agree": 2, "disagree": 0}, "on_each_pair's_order": {"agree": 1, "disagree": 0}, "mean_difference": 0.03, "mean_absolute_difference_as_percent_of_the_mean_size": 4.8, "mean_absolute_difference_in_changes_between_members_as_percent_of_their_mean_size": 66.7}, "ωB97M-V against r²SCAN+rVV10": {"on_each_member's_sign": {"agree": 2, "disagree": 0}, "on_each_pair's_order": {"agree": 1, "disagree": 0}, "mean_difference": 0.14, "mean_absolute_difference_as_percent_of_the_mean_size": 22.6, "mean_absolute_difference_in_changes_between_members_as_percent_of_their_mean_size": 33.3}, "CCSD(T) on a cluster against r²SCAN+rVV10": {"on_each_member's_sign": {"agree": 2, "disagree": 0}, "on_each_pair's_order": {"agree": 1, "disagree": 0}, "mean_difference": 0.265, "mean_absolute_difference_as_percent_of_the_mean_size": 42.7, "mean_absolute_difference_in_changes_between_members_as_percent_of_their_mean_size": 50.0}, "RPBE against r²SCAN+rVV10": {"on_each_member's_sign": {"agree": 2, "disagree": 0}, "on_each_pair's_order": {"agree": 1, "disagree": 0}, "mean_difference": 0.38, "mean_absolute_difference_as_percent_of_the_mean_size": 61.3, "mean_absolute_difference_in_changes_between_members_as_percent_of_their_mean_size": 333.3}}}, {"quantity": "the adsorption energy, in eV", "methods_and_checks": ["Plane-wave PAW DFT on slabs in the DFT code, with no zero-point terms. A learned potential proposed the structures, r²SCAN+rVV10 converged them, and any other method is a single point on those. Where 17 saddles from the same search were set against experiments, mostly for small molecules on silicon and metals, r²SCAN+rVV10's energy from the gas was off by 0.38 eV on average (70% of their mean size), and too low in 16. Against seven measured activation energies of eliminations from silanes, halodisilanes and germanes in the gas, r²SCAN+rVV10 with zero-point terms was off by 0.18 eV on average (8%), and missed our mark on the changes between like reactions (0.28 eV off, or about 100% of their mean size). On those molecules ωB97M-V (7%) and CCSD(T) (5%) met our marks. The highest step of one atom's removal didn't predict the measured activation energies of eight whole etches of Si and SiO₂, and missed our mark. Three of those, all by halogens or their atoms, had a stage for which no path to a stable product was found, and the other five were off by 0.8 eV on average (about 80%). RPBE has no dispersion term, so can put a state that dispersion binds, as it does a large adsorbed molecule, far too high. The methods' agreement is therefore also counted without it. A value “on a cluster” is a hybrid's on the slab, corrected to the named method on a cluster that is cut from it, and so isn't independent of that hybrid's."], "members": [{"member": "(OH)", "note": "Its own record lists a doubt.", "r²SCAN+rVV10": -0.76, "CCSD(T) on a cluster": -0.65, "HSE06-D3(BJ)": -0.72, "rev-vdW-DF2": -0.72, "RPBE": -0.44, "ωB97M-V": -0.66}, {"member": "F", "note": "Its own record lists a doubt.", "r²SCAN+rVV10": -0.69, "CCSD(T) on a cluster": -0.61, "HSE06-D3(BJ)": -0.59, "rev-vdW-DF2": -0.59, "RPBE": -0.29, "ωB97M-V": -0.62}], "agreement": {"margin": 0.03, "all methods but CCSD(T) on a cluster and RPBE": {"on_each_member's_sign": {"agree": 2, "disagree": 0}, "on_each_pair's_order": {"agree": 1, "disagree": 0}}, "all methods": {"on_each_member's_sign": {"agree": 2, "disagree": 0}, "on_each_pair's_order": {"agree": 1, "disagree": 0}}, "HSE06-D3(BJ) against r²SCAN+rVV10": {"on_each_member's_sign": {"agree": 2, "disagree": 0}, "on_each_pair's_order": {"agree": 1, "disagree": 0}, "mean_difference": 0.07, "mean_absolute_difference_as_percent_of_the_mean_size": 9.7, "mean_absolute_difference_in_changes_between_members_as_percent_of_their_mean_size": 85.7}, "rev-vdW-DF2 against r²SCAN+rVV10": {"on_each_member's_sign": {"agree": 2, "disagree": 0}, "on_each_pair's_order": {"agree": 1, "disagree": 0}, "mean_difference": 0.07, "mean_absolute_difference_as_percent_of_the_mean_size": 9.7, "mean_absolute_difference_in_changes_between_members_as_percent_of_their_mean_size": 85.7}, "ωB97M-V against r²SCAN+rVV10": {"on_each_member's_sign": {"agree": 2, "disagree": 0}, "on_each_pair's_order": {"agree": 1, "disagree": 0}, "mean_difference": 0.085, "mean_absolute_difference_as_percent_of_the_mean_size": 11.7, "mean_absolute_difference_in_changes_between_members_as_percent_of_their_mean_size": 42.9}, "CCSD(T) on a cluster against r²SCAN+rVV10": {"on_each_member's_sign": {"agree": 2, "disagree": 0}, "on_each_pair's_order": {"agree": 1, "disagree": 0}, "mean_difference": 0.095, "mean_absolute_difference_as_percent_of_the_mean_size": 13.1, "mean_absolute_difference_in_changes_between_members_as_percent_of_their_mean_size": 42.9}, "RPBE against r²SCAN+rVV10": {"on_each_member's_sign": {"agree": 2, "disagree": 0}, "on_each_pair's_order": {"agree": 1, "disagree": 0}, "mean_difference": 0.36, "mean_absolute_difference_as_percent_of_the_mean_size": 49.7, "mean_absolute_difference_in_changes_between_members_as_percent_of_their_mean_size": 114.3}}}, {"quantity": "the reaction energy, in eV", "methods_and_checks": ["Plane-wave PAW DFT on slabs in the DFT code, with no zero-point terms. A learned potential proposed the structures, r²SCAN+rVV10 converged them, and any other method is a single point on those. Where 17 saddles from the same search were set against experiments, mostly for small molecules on silicon and metals, r²SCAN+rVV10's energy from the gas was off by 0.38 eV on average (70% of their mean size), and too low in 16. Against seven measured activation energies of eliminations from silanes, halodisilanes and germanes in the gas, r²SCAN+rVV10 with zero-point terms was off by 0.18 eV on average (8%), and missed our mark on the changes between like reactions (0.28 eV off, or about 100% of their mean size). On those molecules ωB97M-V (7%) and CCSD(T) (5%) met our marks. The highest step of one atom's removal didn't predict the measured activation energies of eight whole etches of Si and SiO₂, and missed our mark. Three of those, all by halogens or their atoms, had a stage for which no path to a stable product was found, and the other five were off by 0.8 eV on average (about 80%). RPBE has no dispersion term, so can put a state that dispersion binds, as it does a large adsorbed molecule, far too high. The methods' agreement is therefore also counted without it. A value “on a cluster” is a hybrid's on the slab, corrected to the named method on a cluster that is cut from it, and so isn't independent of that hybrid's."], "members": [{"member": "(OH)", "note": "Its own record lists a doubt. It's to the lowest product found. The path's own is -1.16 eV in r²SCAN+rVV10.", "r²SCAN+rVV10": -1.66, "CCSD(T) on a cluster": -1.58, "HSE06-D3(BJ)": -1.54, "rev-vdW-DF2": -1.53, "RPBE": -1.25, "ωB97M-V": -1.61}, {"member": "F", "note": "Its own record lists a doubt. It's to the lowest product found, which is at another bond or site than the path. The path's own is -1.13 eV in r²SCAN+rVV10.", "r²SCAN+rVV10": -1.66, "CCSD(T) on a cluster": -1.59, "HSE06-D3(BJ)": -1.54, "rev-vdW-DF2": -1.53, "RPBE": -1.3, "ωB97M-V": -1.61}], "agreement": {"margin": 0.03, "all methods but CCSD(T) on a cluster and RPBE": {"on_each_member's_sign": {"agree": 2, "disagree": 0}, "on_each_pair's_order": {"agree": 0, "disagree": 0, "too_close_to_tell": 1}}, "all methods": {"on_each_member's_sign": {"agree": 2, "disagree": 0}, "on_each_pair's_order": {"agree": 0, "disagree": 0, "too_close_to_tell": 1}}, "HSE06-D3(BJ) against r²SCAN+rVV10": {"on_each_member's_sign": {"agree": 2, "disagree": 0}, "on_each_pair's_order": {"agree": 0, "disagree": 0, "too_close_to_tell": 1}, "mean_difference": 0.12, "mean_absolute_difference_as_percent_of_the_mean_size": 7.2, "mean_absolute_difference_in_changes_between_members_as_percent_of_their_mean_size": null}, "rev-vdW-DF2 against r²SCAN+rVV10": {"on_each_member's_sign": {"agree": 2, "disagree": 0}, "on_each_pair's_order": {"agree": 0, "disagree": 0, "too_close_to_tell": 1}, "mean_difference": 0.13, "mean_absolute_difference_as_percent_of_the_mean_size": 7.8, "mean_absolute_difference_in_changes_between_members_as_percent_of_their_mean_size": null}, "ωB97M-V against r²SCAN+rVV10": {"on_each_member's_sign": {"agree": 2, "disagree": 0}, "on_each_pair's_order": {"agree": 0, "disagree": 0, "too_close_to_tell": 1}, "mean_difference": 0.05, "mean_absolute_difference_as_percent_of_the_mean_size": 3.0, "mean_absolute_difference_in_changes_between_members_as_percent_of_their_mean_size": null}, "CCSD(T) on a cluster against r²SCAN+rVV10": {"on_each_member's_sign": {"agree": 2, "disagree": 0}, "on_each_pair's_order": {"agree": 0, "disagree": 0, "too_close_to_tell": 1}, "mean_difference": 0.075, "mean_absolute_difference_as_percent_of_the_mean_size": 4.5, "mean_absolute_difference_in_changes_between_members_as_percent_of_their_mean_size": null}, "RPBE against r²SCAN+rVV10": {"on_each_member's_sign": {"agree": 2, "disagree": 0}, "on_each_pair's_order": {"agree": 0, "disagree": 0, "too_close_to_tell": 1}, "mean_difference": 0.385, "mean_absolute_difference_as_percent_of_the_mean_size": 23.2, "mean_absolute_difference_in_changes_between_members_as_percent_of_their_mean_size": null}}}]}